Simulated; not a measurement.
{"formula": "GdPSeS3", "space_group": "P-1", "property": "refractive index and optical absorption", "method": {"name": "r²SCAN+rVV10 by independent particles, moved to HSE06's gap, without excitons, local fields, phonons or spin–orbit coupling", "program": "dft", "known_error": "We have no test on magnets, and in our tests on 54 other crystals with direct gaps over 1.2 eV, it missed the refractive index measured below the gap by 3% on average."}, "notes": ["In a magnet one shift for all transitions is crude, and those within an ion's own shell, which colour many such crystals, are missing. Local fields would lower the index and the absorption most for light polarised perpendicular to its layers. In our tests on four layered semiconductors, that index less the one within the layers was 0.2 to 0.6 too high, so a large birefringence may be half the real one, and a small one many times too small or of the wrong sign. r²SCAN+rVV10 misplaces the f levels of Gd, so the transitions from or to them are unreliable.", "The onsets share the error of HSE06's gap. In our tests on 150 semiconductors to which it gave 1 to 4 eV, HSE06 missed the measured gap by 0.3 eV on average, and was up to about 1 eV too narrow in ionic ones.", "The remaining notes are on the crystal's structure and ground state.", "The gap in r²SCAN+rVV10 is typically 20 to 30% too narrow, by our tests.", "r²SCAN+rVV10 can choose the wrong magnetic order, or give one to a crystal that really has none."], "caution": "The crystal's structure or ground state is in some doubt; see the notes after the results.", "structure": {"cell": {"a": 6.504, "b": 6.693, "c": 6.93, "alpha": 85.99, "beta": 87.73, "gamma": 83.35}, "sites": [["Gd", "2i", 0.2112, 0.2033, 0.0659], ["P", "2i", 0.3032, 0.7666, 0.7938], ["Se", "2i", 0.1139, 0.5206, 0.7469], ["S", "2i", 0.0946, 0.0185, 0.739], ["S", "2i", 0.3792, 0.7696, 0.0811], ["S", "2i", 0.4427, 0.2485, 0.379]], "relaxed_in": "r²SCAN+rVV10", "starting_structure": "a calculated one from the Open Quantum Materials Database"}, "values": {"refractive_index_at_long_wavelengths": 2.36, "electronic_permittivity": 5.56, "refractive_index_at_589_nm": 2.48, "refractive_index_at_589_nm_by_polarisation": {"at 22° from c": 2.36, "at 32° from b": 2.51, "at 21° from a": 2.57}, "birefringence_at_long_wavelengths": 0.171, "birefringence_at_589_nm": 0.208, "abbe_number": 14, "onset_of_direct_absorption_at_1_per_μm_eV": 3.01, "onset_above_band_gap_eV": 0.29, "onset_of_direct_absorption_at_10_per_μm_eV": 3.6, "direct_absorption_at_589_nm_per_μm": 0, "efficiency_of_an_ideal_solar_cell_0.5_μm_thick_by_direct_absorption_percent": 3.8}, "ground_state": {"method": "r²SCAN+rVV10", "program": "dft", "energy_above_hull_meV_per_atom": 26, "magnetic_order": "antiferromagnetic", "kind_of_order_is_decided_in_this_method": false}, "notes_on_the_results": {"notes": ["Every transition is moved up by 0.67 eV, which makes the least direct gap 2.94 eV, as in HSE06. The band gap in HSE06 is 2.71 eV, and without phonons nothing is absorbed between the two.", "The transition across r²SCAN+rVV10's least direct gap is weak: its Kane energy 2|p|²/m is 0.01 eV, as a mean over polarisations. The first transition at that point whose mean Kane energy is 1 eV or more lies 1.77 eV higher.", "Some polarisation reaches 1 per μm at 2.96 eV, and at 3.34 eV all of them do, a spread of 0.38 eV. The first polarisation lies at 52° from b and the last at 39° from c, 88° apart.", "Up to 10 eV, the mean ε₂, smoothed by 0.1 eV, has a peak of 8.2 at 7.5 eV.", "Sunlight (AM1.5G) offers 3.9 mA/cm² above the band gap of 2.71 eV, of which a film 500 nm thick on a mirror, with no reflection at its front, absorbs 1.7 by direct transitions. With only the radiative loss of a perfect absorber with that gap, a film's efficiency would be 3.8%.", "The remaining notes are on the crystal's structure and ground state.", "The magnetic order is undecided, since the lowest states are too close to rank with confidence.", "The gap depends on the order: in r²SCAN+rVV10 and on the same k-points, another state, with a net moment of 7.0 μB per formula unit, has a gap that is 0.11 eV narrower."]}, "run_times": {"this_property": ["HSE06 single point with band energies (24 atoms, 12 k-points, bands at 8 k-points, spin-polarised): 1.9 min on 16 vCPUs (AMD EPYC).", "r²SCAN+rVV10 single point with independent-particle optics (24 atoms, 72 k-points, 36-point k-mesh for the optics, 271 bands, k·p interpolation between the k-points, spin-polarised): 5.0 min on 16 vCPUs (Intel Xeon).", "r²SCAN+rVV10 single point with independent-particle optics (24 atoms, 72 k-points, 1 k-point for the optics, 90 empty bands, spin-polarised): 4.1 min on 16 vCPUs (Intel Xeon).", "Together these used 2.9 vCPU-hours."]}}